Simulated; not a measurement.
{"material": "VB on InAlAs₂(110)", "family": "metallic compounds on III–V and II–VI semiconductors", "design": {"semiconductor": "InAlAs2", "face": "(110)", "contact": "VB"}, "name": "VB on InAlAs₂(110)", "semiconductor": "InAlAs2", "semiconductor_face": "(110)", "contact": "VB", "contact_structure": "relaxed from COD 2107291", "contact_space_group": "Cmcm", "spin": "none, so any magnetic order is left out", "terminating_element": null, "segregated_element": null, "method": "Periodic cells of alternating semiconductor and contact, each with two interfaces and its own orientation of the contact, which takes the strain. The learned potential PET-MAD chose each cell's endings and arrangement. Our DFT code then relaxed all but the semiconductor's middle in r²SCAN (PAW, 480 eV). A barrier joins r²SCAN's Fermi level to the bulk's HSE06 band edges through the electrostatic potential in that middle, with spin–orbit coupling in the valence edge. It and the interface energy are means of the cell's two interfaces. The interface energy is against the bulk semiconductor and the strained contact, whose strain energy is the learned potential's, at the chemical potentials given, which are in the middle of any range that is left free, and against the pure element for any added atoms. That with no reservoir has each cell at the potentials that favour it least, of those that the two crystals allow with the difference between the two mixed elements held as given. A relaxation has settled once its forces are under 0.12 eV/Å and the next step promises under 0.03 eV, or once they are under 0.35 eV/Å and two steps have gained under 0.03 eV.", "check_against_measurements": {"summary": "This method failed its comparison with measurements on such contacts. Against 47 published barriers of cleanly laid contacts on III–V crystals, nearly all pure metals and two on an antimony-covered face, it was 0.30 eV off (root mean square), and 0.19 eV too low on average. The difference between two contacts on one crystal was 0.22 eV off, which is worse than the 0.17 eV of predicting none, though the difference between two semiconductors under one metal did beat that. These compounds, the ordered alloys and interface energies are unchecked. So these values are this method's, and aren't known to be a real contact's.", "properties": {}}, "notes": ["arsenic's chemical potential is against its layers as r²SCAN relaxed them, which lie much further apart than in grey arsenic", "every interface is clean and at 0 K; the search lets the outer 3 to 4 Å of each crystal mix, which for a reactive metal can take up most or all of the contact, as that may be only 11 Å thick", "the search is short and can miss the lowest arrangement, and the barriers have no image lowering or band bending", "the k-mesh is shifted to leave out the zone's centre, so states at a band's very edge aren't sampled; a negative barrier means that the Fermi level lies in the band, and its size is rough", "VASP supplied the band edges' small steps from the k-mesh to the true extrema, and the spin–orbit shift", "the two mixed elements' chemical potentials differ as the energies of formation of InAs and AlAs do, or as nearly as the contact allows", "InAlAs₂ is an ordered crystal, which stands for the alloy with equal parts"], "electron_barrier_eV": 0.57, "hole_barrier_eV": 0.79, "hse06_band_gap_eV": 1.36, "interface_energy_J_per_m2": 2.04, "interface_energy_with_no_reservoir_J_per_m2": 2.56, "values_are": "means over the cells", "cells_without_a_result": 0, "barrier_standard_error_eV": 0.11, "barrier_standard_error_is": "from these cells' scatter", "chemical_potentials_against_the_elements_eV": {"In": -0.37, "Al": -0.85, "As": -0.37, "V": -0.92, "B": -0.92}, "cells": [{"contact_face": "(010)", "contact_strains_percent": [2.9, -0.2], "area_angstrom2": 73.6, "formula": "Al20As41B64In19V64", "electron_barrier_eV": 0.46, "hole_barrier_eV": 0.9, "interface_energy_J_per_m2": 2.04, "rough_electron_barriers_at_the_semiconductors_upper_and_lower_faces_from_the_field_in_its_middle_eV": [0.38, 0.53], "k_mesh": [4, 2, 1], "largest_force_eV_per_angstrom": 0.096, "relaxation_settled": true, "thickest_mixed_layer_angstrom": 0.0, "contact_atoms": 128, "contact_atoms_over_3.6_angstrom_from_the_semiconductors": 86, "structure_from_the_learned_potential": {"lattice_angstrom": [[0.0, 5.901, 0.0], [-12.467, 0.0, 0.0], [2.281, 1.457, 43.241]], "species": ["V", "V", "V", "V", "V", "V", "V", "V", "B", "B", "B", "B", "B", "B", "B", "B", "B", "B", "B", "B", "B", "B", "B", "B", "V", "V", "V", "V", "V", "V", "V", "V", "As", "As", "As", "Al", "Al", "As", "Al", "In", "As", "As", "In", "As", "In", "In", "Al", "Al", "Al", "As", "As", "As", "As", "As", "As", "In", "In", "In", "Al", "As", "Al", "As", "Al", "As", "As", "As", "As", "In", "In", "In", "Al", "As", "Al", "As", "Al", "As", "As", "As", "As", "In", "In", "In", "Al", "As", "Al", "As", "Al", "As", "As", "As", "As", "In", "In", "In", "Al", "Al", "Al", "As", "As", "As", "In", "As", "As", "In", "As", "In", "Al", "Al", "As", "As", "As", "As", "V", "V", "V", "V", "V", "V", "V", "V", "B", "B", "B", "B", "B", "B", "B", "B", "B", "B", "B", "B", "B", "B", "B", "B", "V", "V", "V", "V", "V", "V", "V", "V", "V", "V", "V", "V", "V", "V", "V", "V", "B", "B", "B", "B", "B", "B", "B", "B", "B", "B", "B", "B", "B", "B", "B", "B", "V", "V", "V", "V", "V", "V", "V", "V", "V", "V", "V", "V", "V", "V", "V", "V", "B", "B", "B", "B", "B", "B", "B", "B", "B", "B", "B", "B", "B", "B", "B", "B", "V", "V", "V", "V", "V", "V", "V", "V"], "cartesian_positions_angstrom": [[-0.29, 2.065, -15.795], [-9.643, 2.06, -15.796], [-3.419, 2.064, -15.791], [-6.541, 2.059, -15.792], [-6.538, 5.01, -15.786], [-9.651, 5.011, -15.782], [-3.418, 5.015, -15.773], [-0.288, 5.016, -15.769], [-1.852, 3.542, -15.125], [-1.852, 0.589, -15.123], [-4.978, 0.578, -15.119], [-8.098, 0.581, -15.117], [-8.097, 3.534, -15.117], [-4.982, 3.541, -15.118], [-11.198, 3.544, -15.111], [-11.199, 0.579, -15.11], [-1.854, 2.069, -14.223], [-11.19, 2.062, -14.216], [-4.986, 2.058, -14.203], [-1.848, 5.016, -14.177], [-8.091, 2.057, -14.157], [-8.102, 5.007, -14.141], [-4.971, 5.011, -14.131], [-11.205, 5.014, -14.116], [-6.54, 0.564, -13.483], [-6.542, 3.54, -13.478], [-3.423, 3.516, -13.463], [-3.414, 0.613, -13.456], [-9.651, 3.527, -13.452], [-9.648, 0.585, -13.447], [-0.276, 3.501, -13.45], [-0.283, 0.633, -13.444], [-1.837, 5.036, -12.017], [-1.864, 2.082, -11.973], [-5.07, 2.038, -11.929], [-11.188, 5.02, -11.801], [-5.029, 5.031, -11.792], [-11.074, 2.043, -11.825], [-8.12, 4.981, -11.75], [-8.052, 1.965, -11.475], [-12.332, 4.655, -9.414], [-4.311, 4.527, -9.404], [-2.052, 3.101, -9.383], [-8.33, 4.6, -9.256], [-6.344, 2.832, -9.258], [-10.386, 2.932, -9.202], [-4.147, 5.874, -7.31], [-12.464, 5.896, -7.283], [-8.304, 5.908, -7.225], [-2.074, 1.368, -7.37], [-10.387, 1.296, -7.22], [-6.218, 1.281, -7.208], [-8.311, 4.554, -5.194], [-4.156, 4.554, -5.194], [0.0, 4.554, -5.194], [-10.389, 2.951, -5.194], [-6.233, 2.951, -5.194], [-2.078, 2.951, -5.194], [-8.311, 0.0, -3.117], [-10.389, 1.348, -3.117], [-4.156, 0.0, -3.117], [-6.233, 1.348, -3.117], [0.0, 0.0, -3.117], [-2.078, 1.348, -3.117], [-8.311, 4.554, -1.039], [-4.156, 4.554, -1.039], [0.0, 4.554, -1.039], [-10.389, 2.951, -1.039], [-6.233, 2.951, -1.039], [-2.078, 2.951, -1.039], [-8.311, 0.0, 1.039], [-10.389, 1.348, 1.039], [-4.156, 0.0, 1.039], [-6.233, 1.348, 1.039], [0.0, 0.0, 1.039], [-2.078, 1.348, 1.039], [-8.311, 4.554, 3.117], [-4.156, 4.554, 3.117], [0.0, 4.554, 3.117], [-10.389, 2.951, 3.117], [-6.233, 2.951, 3.117], [-2.078, 2.951, 3.117], [-8.311, 0.0, 5.194], [-10.389, 1.348, 5.194], [-4.156, 0.0, 5.194], [-6.233, 1.348, 5.194], [0.0, 0.0, 5.194], [-2.078, 1.348, 5.194], [-12.444, 4.537, 7.246], [-4.145, 4.55, 7.28], [-8.324, 4.563, 7.288], [-6.242, 2.977, 7.251], [-2.068, 2.947, 7.254], [-10.372, 2.921, 7.296], [-4.184, 5.898, 9.343], [-12.408, 5.884, 9.306], [-8.308, 5.907, 9.363], [-6.236, 1.321, 9.319], [-2.071, 1.282, 9.344], [-10.358, 1.379, 9.448], [-2.005, 3.225, 11.027], [-4.216, 4.518, 11.399], [0.032, 4.718, 11.444], [-6.313, 2.853, 11.404], [-8.23, 4.637, 11.48], [-10.389, 3.084, 11.495], [-4.337, 5.032, 13.821], [-7.414, 5.048, 13.838], [-4.043, 2.01, 13.939], [-7.351, 2.005, 13.902], [-10.694, 2.005, 14.006], [-1.036, 4.999, 14.079], [-5.812, 3.475, 15.446], [-5.811, 0.601, 15.46], [-8.947, 3.479, 15.462], [-8.961, 0.604, 15.466], [-2.644, 3.518, 15.498], [-2.64, 0.556, 15.507], [-12.064, 3.521, 15.53], [-12.066, 0.554, 15.53], [-4.226, 4.989, 16.139], [-7.386, 4.992, 16.131], [-10.493, 4.99, 16.156], [-1.123, 2.039, 16.195], [-4.235, 2.035, 16.194], [-7.385, 2.039, 16.224], [-10.496, 2.044, 16.25], [-1.134, 4.988, 16.281], [-4.245, 3.52, 17.114], [-7.374, 3.522, 17.111], [-4.244, 0.557, 17.121], [-7.376, 0.558, 17.116], [-10.485, 3.525, 17.149], [-10.488, 0.558, 17.152], [-1.132, 3.506, 17.187], [-1.131, 0.572, 17.19], [-5.812, 4.989, 17.776], [-8.922, 4.991, 17.796], [-5.812, 2.041, 17.802], [-2.698, 2.039, 17.82], [-8.926, 2.041, 17.819], [-2.704, 4.989, 17.824], [-12.038, 2.041, 17.836], [-12.036, 4.99, 17.839], [-1.135, 3.515, 19.492], [-10.482, 3.518, 19.48], [-7.367, 3.517, 19.461], [-4.253, 3.516, 19.464], [-1.136, 0.567, 19.492], [-10.482, 0.565, 19.481], [-7.367, 0.565, 19.461], [-4.253, 0.566, 19.464], [-12.041, 2.041, 20.146], [-8.924, 2.041, 20.134], [-5.811, 2.04, 20.125], [-2.697, 2.04, 20.139], [-12.042, 4.991, 20.146], [-8.924, 4.991, 20.13], [-5.81, 4.991, 20.119], [-2.696, 4.991, 20.138], [-12.04, 3.516, 21.153], [-8.922, 3.517, 21.141], [-5.811, 3.517, 21.133], [-2.698, 3.516, 21.146], [-12.04, 0.566, 21.153], [-8.922, 0.565, 21.141], [-5.811, 0.565, 21.134], [-2.698, 0.566, 21.146], [-10.48, 2.042, 21.809], [-7.365, 2.041, 21.8], [-4.255, 2.041, 21.802], [-1.136, 2.041, 21.811], [-10.48, 4.992, 21.809], [-7.365, 4.992, 21.8], [-4.255, 4.992, 21.802], [-1.136, 4.992, 21.811], [-12.041, 3.518, 23.47], [-8.924, 3.518, 23.463], [-5.81, 3.517, 23.459], [-2.694, 3.518, 23.465], [-12.041, 0.567, 23.469], [-8.924, 0.567, 23.463], [-5.81, 0.566, 23.459], [-2.694, 0.567, 23.466], [-10.482, 2.041, 24.127], [-7.367, 2.041, 24.121], [-4.253, 2.041, 24.122], [-1.135, 2.041, 24.128], [-10.482, 4.994, 24.127], [-7.367, 4.992, 24.121], [-4.253, 4.992, 24.122], [-1.135, 4.993, 24.128], [-10.481, 3.518, 25.134], [-7.367, 3.517, 25.129], [-4.253, 3.517, 25.13], [-1.135, 3.518, 25.135], [-10.481, 0.567, 25.14], [-7.366, 0.566, 25.133], [-4.254, 0.566, 25.133], [-1.135, 0.567, 25.14], [-8.921, 2.042, 25.795], [-5.811, 2.041, 25.793], [-2.696, 2.042, 25.794], [-12.041, 2.042, 25.797], [-8.921, 4.994, 25.795], [-5.811, 4.992, 25.793], [-2.696, 4.993, 25.795], [-12.04, 4.995, 25.796]]}, "structure_relaxed_in_r2scan": {"lattice_angstrom": [[0.0, 5.901, 0.0], [-12.467, 0.0, 0.0], [2.296, 1.459, 43.235]], "species": ["V", "V", "V", "V", "V", "V", "V", "V", "B", "B", "B", "B", "B", "B", "B", "B", "B", "B", "B", "B", "B", "B", "B", "B", "V", "V", "V", "V", "V", "V", "V", "V", "As", "As", "As", "Al", "Al", "As", "Al", "In", "As", "As", "In", "As", "In", "In", "Al", "Al", "Al", "As", "As", "As", "As", "As", "As", "In", "In", "In", "Al", "As", "Al", "As", "Al", "As", "As", "As", "As", "In", "In", "In", "Al", "As", "Al", "As", "Al", "As", "As", "As", "As", "In", "In", "In", "Al", "As", "Al", "As", "Al", "As", "As", "As", "As", "In", "In", "In", "Al", "Al", "Al", "As", "As", "As", "In", "As", "As", "In", "As", "In", "Al", "Al", "As", "As", "As", "As", "V", "V", "V", "V", "V", "V", "V", "V", "B", "B", "B", "B", "B", "B", "B", "B", "B", "B", "B", "B", "B", "B", "B", "B", "V", "V", "V", "V", "V", "V", "V", "V", "V", "V", "V", "V", "V", "V", "V", "V", "B", "B", "B", "B", "B", "B", "B", "B", "B", "B", "B", "B", "B", "B", "B", "B", "V", "V", "V", "V", "V", "V", "V", "V", "V", "V", "V", "V", "V", "V", "V", "V", "B", "B", "B", "B", "B", "B", "B", "B", "B", "B", "B", "B", "B", "B", "B", "B", "V", "V", "V", "V", "V", "V", "V", "V"], "cartesian_positions_angstrom": [[-0.305, 2.063, -15.802], [-9.652, 2.057, -15.806], [-3.438, 2.061, -15.807], [-6.561, 2.055, -15.818], [-6.555, 5.004, -15.802], [-9.661, 5.007, -15.79], [-3.436, 5.01, -15.78], [-0.302, 5.013, -15.772], [-1.869, 3.545, -15.138], [-1.868, 0.582, -15.137], [-5.001, 0.575, -15.139], [-8.108, 0.575, -15.131], [-8.107, 3.533, -15.13], [-5.005, 3.535, -15.135], [-11.206, 3.541, -15.121], [-11.21, 0.579, -15.123], [-1.872, 2.065, -14.241], [-11.212, 2.059, -14.221], [-5.006, 2.053, -14.22], [-1.866, 5.016, -14.167], [-8.102, 2.053, -14.192], [-8.105, 5.004, -14.14], [-5.002, 5.005, -14.146], [-11.206, 5.012, -14.132], [-6.552, 0.564, -13.487], [-6.556, 3.528, -13.466], [-3.454, 3.51, -13.483], [-3.449, 0.614, -13.481], [-9.65, 3.518, -13.454], [-9.654, 0.592, -13.462], [-0.294, 3.498, -13.462], [-0.294, 0.638, -13.446], [-1.918, 5.041, -11.968], [-1.891, 2.084, -11.982], [-5.114, 2.016, -11.887], [-11.235, 5.029, -11.788], [-5.035, 5.028, -11.801], [-11.053, 2.059, -11.828], [-8.127, 4.982, -11.771], [-8.05, 1.939, -11.434], [-12.262, 4.616, -9.409], [-4.28, 4.542, -9.394], [-2.019, 3.101, -9.395], [-8.274, 4.622, -9.255], [-6.315, 2.835, -9.248], [-10.296, 2.907, -9.202], [-4.135, 5.881, -7.317], [-12.441, 5.893, -7.303], [-8.289, 5.919, -7.225], [-2.053, 1.367, -7.361], [-10.37, 1.297, -7.197], [-6.203, 1.288, -7.187], [-8.311, 4.554, -5.194], [-4.156, 4.554, -5.194], [0.0, 4.554, -5.194], [-10.389, 2.951, -5.194], [-6.233, 2.951, -5.194], [-2.078, 2.951, -5.194], [-8.311, 0.0, -3.117], [-10.389, 1.348, -3.117], [-4.156, 0.0, -3.117], [-6.233, 1.348, -3.117], [0.0, 0.0, -3.117], [-2.078, 1.348, -3.117], [-8.311, 4.554, -1.039], [-4.156, 4.554, -1.039], [0.0, 4.554, -1.039], [-10.389, 2.951, -1.039], [-6.233, 2.951, -1.039], [-2.078, 2.951, -1.039], [-8.311, 0.0, 1.039], [-10.389, 1.348, 1.039], [-4.156, 0.0, 1.039], [-6.233, 1.348, 1.039], [0.0, 0.0, 1.039], [-2.078, 1.348, 1.039], [-8.311, 4.554, 3.117], [-4.156, 4.554, 3.117], [0.0, 4.554, 3.117], [-10.389, 2.951, 3.117], [-6.233, 2.951, 3.117], [-2.078, 2.951, 3.117], [-8.311, 0.0, 5.194], [-10.389, 1.348, 5.194], [-4.156, 0.0, 5.194], [-6.233, 1.348, 5.194], [0.0, 0.0, 5.194], [-2.078, 1.348, 5.194], [-12.448, 4.54, 7.247], [-4.148, 4.549, 7.272], [-8.326, 4.561, 7.28], [-6.244, 2.975, 7.263], [-2.07, 2.947, 7.272], [-10.375, 2.922, 7.304], [-4.184, 5.904, 9.341], [-12.409, 5.88, 9.322], [-8.301, 5.894, 9.372], [-6.238, 1.325, 9.311], [-2.069, 1.281, 9.346], [-10.36, 1.375, 9.435], [-2.041, 3.215, 11.054], [-4.245, 4.539, 11.387], [0.016, 4.69, 11.442], [-6.313, 2.842, 11.412], [-8.248, 4.637, 11.48], [-10.393, 3.055, 11.512], [-4.305, 5.035, 13.836], [-7.452, 5.042, 13.853], [-4.06, 2.01, 13.895], [-7.319, 2.01, 13.902], [-10.647, 2.047, 14.03], [-1.048, 5.004, 14.114], [-5.805, 3.485, 15.447], [-5.804, 0.594, 15.465], [-8.954, 3.494, 15.467], [-8.967, 0.596, 15.472], [-2.654, 3.512, 15.486], [-2.651, 0.567, 15.501], [-12.052, 3.513, 15.53], [-12.05, 0.569, 15.517], [-4.233, 4.99, 16.155], [-7.364, 4.994, 16.143], [-10.494, 4.994, 16.168], [-1.121, 2.041, 16.198], [-4.252, 2.038, 16.208], [-7.381, 2.039, 16.221], [-10.489, 2.044, 16.286], [-1.141, 4.994, 16.27], [-4.248, 3.519, 17.126], [-7.371, 3.524, 17.118], [-4.247, 0.561, 17.132], [-7.372, 0.558, 17.128], [-10.486, 3.531, 17.171], [-10.489, 0.554, 17.176], [-1.132, 3.505, 17.183], [-1.13, 0.578, 17.19], [-5.812, 4.991, 17.787], [-8.915, 4.993, 17.8], [-5.809, 2.042, 17.814], [-2.702, 2.041, 17.821], [-8.929, 2.04, 17.82], [-2.707, 4.991, 17.828], [-12.038, 2.041, 17.849], [-12.033, 4.992, 17.846], [-1.136, 3.517, 19.489], [-10.482, 3.517, 19.49], [-7.366, 3.518, 19.468], [-4.254, 3.516, 19.471], [-1.136, 0.566, 19.491], [-10.481, 0.567, 19.492], [-7.366, 0.565, 19.469], [-4.254, 0.566, 19.471], [-12.041, 2.042, 20.148], [-8.925, 2.042, 20.135], [-5.81, 2.041, 20.129], [-2.694, 2.041, 20.137], [-12.042, 4.992, 20.146], [-8.923, 4.992, 20.134], [-5.81, 4.992, 20.126], [-2.694, 4.992, 20.138], [-12.043, 3.517, 21.153], [-8.92, 3.517, 21.141], [-5.81, 3.517, 21.133], [-2.698, 3.517, 21.143], [-12.042, 0.566, 21.154], [-8.92, 0.566, 21.142], [-5.81, 0.566, 21.134], [-2.698, 0.566, 21.144], [-10.48, 2.042, 21.809], [-7.364, 2.041, 21.798], [-4.252, 2.041, 21.797], [-1.138, 2.041, 21.806], [-10.476, 4.992, 21.806], [-7.366, 4.992, 21.795], [-4.259, 4.993, 21.799], [-1.136, 4.992, 21.809], [-12.042, 3.518, 23.465], [-8.929, 3.517, 23.458], [-5.81, 3.516, 23.45], [-2.689, 3.517, 23.457], [-12.044, 0.566, 23.463], [-8.93, 0.567, 23.458], [-5.81, 0.566, 23.449], [-2.688, 0.565, 23.456], [-10.483, 2.041, 24.122], [-7.367, 2.041, 24.112], [-4.252, 2.041, 24.11], [-1.135, 2.041, 24.122], [-10.482, 4.993, 24.122], [-7.368, 4.993, 24.112], [-4.252, 4.993, 24.11], [-1.134, 4.993, 24.12], [-10.482, 3.518, 25.124], [-7.367, 3.517, 25.118], [-4.252, 3.516, 25.114], [-1.135, 3.517, 25.123], [-10.483, 0.567, 25.13], [-7.368, 0.566, 25.121], [-4.252, 0.566, 25.118], [-1.135, 0.566, 25.127], [-8.922, 2.039, 25.78], [-5.81, 2.041, 25.774], [-2.697, 2.04, 25.775], [-12.043, 2.041, 25.782], [-8.922, 4.995, 25.782], [-5.809, 4.991, 25.774], [-2.696, 4.992, 25.776], [-12.042, 4.995, 25.784]]}}, {"contact_face": "(110)", "contact_strains_percent": [-0.2, -2.9], "area_angstrom2": 49.0, "formula": "Al12As27B32In14V38", "electron_barrier_eV": 0.68, "hole_barrier_eV": 0.68, "interface_energy_J_per_m2": 2.04, "rough_electron_barriers_at_the_semiconductors_upper_and_lower_faces_from_the_field_in_its_middle_eV": [0.89, 0.48], "k_mesh": [4, 4, 1], "largest_force_eV_per_angstrom": 0.031, "relaxation_settled": true, "thickest_mixed_layer_angstrom": 0.0, "contact_atoms": 70, "contact_atoms_over_3.6_angstrom_from_the_semiconductors": 48, "structure_from_the_learned_potential": {"lattice_angstrom": [[4.156, 5.901, 0.0], [-4.156, 5.901, 0.0], [-0.015, -0.099, 40.552]], "species": ["V", "V", "V", "V", "B", "B", "B", "B", "B", "B", "B", "B", "V", "V", "V", "V", "V", "V", "V", "V", "As", "In", "In", "As", "As", "Al", "As", "Al", "As", "As", "As", "In", "In", "Al", "Al", "As", "As", "As", "As", "In", "In", "Al", "As", "Al", "As", "As", "As", "In", "In", "Al", "As", "Al", "As", "As", "As", "In", "In", "Al", "As", "Al", "As", "As", "As", "In", "In", "Al", "Al", "As", "As", "As", "As", "In", "In", "V", "V", "V", "V", "V", "V", "B", "B", "B", "B", "B", "B", "B", "B", "V", "V", "V", "V", "V", "V", "V", "V", "B", "B", "B", "B", "B", "B", "B", "B", "V", "V", "V", "V", "V", "V", "V", "V", "B", "B", "B", "B", "B", "B", "B", "B", "V", "V", "V", "V"], "cartesian_positions_angstrom": [[-1.022, 6.418, -18.431], [-1.022, 3.464, -18.429], [-1.037, 9.37, -18.41], [3.119, 6.414, -18.408], [-3.139, 6.42, -17.592], [1.018, 9.366, -17.588], [1.03, 6.408, -17.546], [1.032, 3.478, -17.545], [0.099, 7.89, -17.231], [0.1, 1.993, -17.229], [0.104, 4.94, -17.205], [0.078, 10.841, -17.205], [-1.997, 4.948, -16.564], [-2.0, 7.897, -16.492], [2.154, 7.888, -16.49], [2.141, 4.955, -16.3], [-0.06, 6.427, -15.596], [-0.057, 3.446, -15.587], [0.074, 0.521, -15.579], [0.066, 9.348, -15.571], [-2.104, 4.83, -14.175], [-2.09, 8.113, -13.863], [2.07, 7.889, -13.854], [0.783, 4.905, -13.675], [-0.764, 10.809, -13.657], [0.096, 5.873, -11.398], [-2.068, 7.129, -11.447], [-0.082, 11.782, -11.388], [2.083, 7.33, -11.322], [0.058, 4.537, -9.339], [-0.048, 10.439, -9.336], [-2.074, 8.777, -9.38], [2.082, 8.959, -9.291], [0.019, 5.902, -7.262], [-0.016, 11.804, -7.26], [-2.076, 7.222, -7.278], [2.08, 7.268, -7.285], [0.0, 10.455, -5.194], [0.0, 4.554, -5.194], [2.078, 2.951, -5.194], [2.078, 8.852, -5.194], [4.156, 5.901, -3.117], [-2.078, 7.249, -3.117], [0.0, 5.901, -3.117], [2.078, 7.249, -3.117], [0.0, 10.455, -1.039], [0.0, 4.554, -1.039], [2.078, 2.951, -1.039], [2.078, 8.852, -1.039], [4.156, 5.901, 1.039], [-2.078, 7.249, 1.039], [0.0, 5.901, 1.039], [2.078, 7.249, 1.039], [0.0, 10.455, 3.117], [0.0, 4.554, 3.117], [2.078, 2.951, 3.117], [2.078, 8.852, 3.117], [4.156, 5.901, 5.194], [-2.078, 7.249, 5.194], [0.0, 5.901, 5.194], [2.078, 7.249, 5.194], [0.0, 10.428, 7.238], [0.0, 4.527, 7.238], [-2.078, 8.838, 7.306], [2.077, 8.837, 7.306], [-0.002, 11.839, 9.232], [-0.002, 5.938, 9.232], [-2.08, 7.264, 9.402], [2.075, 7.264, 9.402], [0.078, 4.82, 11.48], [0.078, 10.721, 11.48], [-2.047, 7.808, 12.103], [2.109, 7.808, 12.103], [-2.006, 4.839, 12.803], [2.15, 4.839, 12.802], [0.007, 3.341, 13.554], [0.007, 9.242, 13.554], [0.003, 0.443, 13.577], [0.003, 6.344, 13.577], [2.043, 6.322, 14.388], [-2.112, 6.322, 14.388], [2.046, 3.363, 14.392], [-2.11, 3.363, 14.392], [-3.039, 4.843, 14.741], [1.116, 4.843, 14.74], [1.118, 7.794, 14.756], [1.118, 1.892, 14.756], [3.176, 4.842, 15.572], [-0.98, 4.842, 15.572], [-0.966, 7.792, 15.608], [-0.966, 1.891, 15.608], [1.032, 3.366, 16.412], [1.034, 6.319, 16.412], [1.032, 9.267, 16.412], [-3.122, 6.319, 16.412], [-1.066, 3.367, 17.253], [-1.066, 6.317, 17.254], [-1.066, 9.268, 17.254], [3.09, 6.317, 17.254], [2.157, 7.794, 17.608], [-1.997, 4.843, 17.606], [-1.999, 7.794, 17.608], [2.159, 4.843, 17.606], [0.058, 7.793, 18.452], [0.059, 10.744, 18.45], [0.057, 1.892, 18.452], [0.06, 4.842, 18.446], [2.07, 3.368, 19.269], [2.07, 6.317, 19.268], [-2.085, 3.367, 19.269], [-2.085, 6.318, 19.269], [-0.025, 3.37, 20.107], [-0.025, 6.316, 20.106], [-0.032, 9.268, 20.11], [-0.032, 0.418, 20.11], [-0.964, 1.891, 20.461], [-0.96, 4.843, 20.456], [-0.964, 7.796, 20.46], [3.189, 4.844, 20.464], [1.093, 7.79, 21.301], [-3.066, 4.843, 21.294], [1.093, 1.897, 21.3], [1.099, 4.843, 21.319]]}, "structure_relaxed_in_r2scan": {"lattice_angstrom": [[4.156, 5.901, 0.0], [-4.156, 5.901, 0.0], [-0.005, -0.095, 40.563]], "species": ["V", "V", "V", "V", "B", "B", "B", "B", "B", "B", "B", "B", "V", "V", "V", "V", "V", "V", "V", "V", "As", "In", "In", "As", "As", "Al", "As", "Al", "As", "As", "As", "In", "In", "Al", "Al", "As", "As", "As", "As", "In", "In", "Al", "As", "Al", "As", "As", "As", "In", "In", "Al", "As", "Al", "As", "As", "As", "In", "In", "Al", "As", "Al", "As", "As", "As", "In", "In", "Al", "Al", "As", "As", "As", "As", "In", "In", "V", "V", "V", "V", "V", "V", "B", "B", "B", "B", "B", "B", "B", "B", "V", "V", "V", "V", "V", "V", "V", "V", "B", "B", "B", "B", "B", "B", "B", "B", "V", "V", "V", "V", "V", "V", "V", "V", "B", "B", "B", "B", "B", "B", "B", "B", "V", "V", "V", "V"], "cartesian_positions_angstrom": [[-1.032, 6.415, -18.437], [-1.031, 3.455, -18.435], [-1.046, 9.363, -18.404], [3.108, 6.407, -18.402], [-3.144, 6.416, -17.602], [1.01, 9.36, -17.6], [1.02, 6.4, -17.545], [1.023, 3.473, -17.537], [0.103, 7.883, -17.236], [0.106, 1.984, -17.231], [0.112, 4.934, -17.222], [0.074, 10.834, -17.219], [-1.994, 4.943, -16.584], [-1.99, 7.885, -16.506], [2.162, 7.894, -16.512], [2.149, 4.954, -16.307], [-0.091, 6.421, -15.601], [-0.098, 3.435, -15.59], [0.096, 0.516, -15.577], [0.094, 9.33, -15.567], [-2.085, 4.838, -14.174], [-2.08, 8.145, -13.871], [2.083, 7.766, -13.88], [0.721, 4.893, -13.645], [-0.718, 10.799, -13.642], [0.079, 5.891, -11.383], [-2.074, 7.164, -11.448], [-0.067, 11.794, -11.376], [2.084, 7.315, -11.326], [0.042, 4.545, -9.323], [-0.034, 10.444, -9.32], [-2.075, 8.798, -9.382], [2.082, 8.943, -9.298], [0.013, 5.908, -7.26], [-0.009, 11.809, -7.259], [-2.076, 7.24, -7.28], [2.08, 7.27, -7.284], [0.0, 10.455, -5.194], [0.0, 4.554, -5.194], [2.078, 2.951, -5.194], [2.078, 8.852, -5.194], [4.156, 5.901, -3.117], [-2.078, 7.249, -3.117], [0.0, 5.901, -3.117], [2.078, 7.249, -3.117], [0.0, 10.455, -1.039], [0.0, 4.554, -1.039], [2.078, 2.951, -1.039], [2.078, 8.852, -1.039], [4.156, 5.901, 1.039], [-2.078, 7.249, 1.039], [0.0, 5.901, 1.039], [2.078, 7.249, 1.039], [0.0, 10.455, 3.117], [0.0, 4.554, 3.117], [2.078, 2.951, 3.117], [2.078, 8.852, 3.117], [4.156, 5.901, 5.194], [-2.078, 7.249, 5.194], [0.0, 5.901, 5.194], [2.078, 7.249, 5.194], [-0.003, 10.42, 7.226], [-0.003, 4.518, 7.225], [-2.08, 8.835, 7.301], [2.075, 8.835, 7.301], [-0.012, 11.835, 9.222], [-0.012, 5.933, 9.221], [-2.091, 7.262, 9.388], [2.064, 7.262, 9.389], [0.058, 4.836, 11.498], [0.06, 10.737, 11.499], [-2.012, 7.811, 12.05], [2.143, 7.812, 12.05], [-2.018, 4.84, 12.846], [2.138, 4.84, 12.844], [0.004, 3.338, 13.569], [0.005, 9.239, 13.569], [0.001, 0.444, 13.588], [0.0, 6.345, 13.587], [2.045, 6.336, 14.39], [-2.11, 6.337, 14.391], [2.046, 3.348, 14.394], [-2.109, 3.347, 14.396], [-3.042, 4.841, 14.756], [1.114, 4.841, 14.755], [1.119, 7.794, 14.755], [1.119, 1.893, 14.755], [3.172, 4.84, 15.587], [-0.984, 4.84, 15.588], [-0.972, 7.791, 15.616], [-0.972, 1.888, 15.616], [1.027, 3.364, 16.429], [1.028, 6.321, 16.43], [1.026, 9.265, 16.429], [-3.128, 6.321, 16.432], [-1.074, 3.365, 17.257], [-1.074, 6.316, 17.256], [-1.074, 9.267, 17.258], [3.082, 6.316, 17.258], [2.152, 7.792, 17.621], [-1.997, 4.841, 17.614], [-2.004, 7.792, 17.622], [2.159, 4.841, 17.616], [0.055, 7.792, 18.449], [0.057, 10.742, 18.448], [0.055, 1.889, 18.449], [0.056, 4.841, 18.444], [2.072, 3.364, 19.286], [2.071, 6.318, 19.285], [-2.082, 3.367, 19.286], [-2.082, 6.316, 19.286], [-0.024, 3.368, 20.114], [-0.023, 6.314, 20.112], [-0.031, 9.264, 20.117], [-0.031, 0.418, 20.118], [-0.954, 1.887, 20.474], [-0.952, 4.841, 20.472], [-0.955, 7.794, 20.474], [3.2, 4.841, 20.474], [1.1, 7.786, 21.297], [-3.064, 4.842, 21.295], [1.1, 1.898, 21.297], [1.106, 4.842, 21.324]]}}], "notes_on_the_results": {"notes": ["the search could add or remove atoms at the chemical potentials given, as if from a reservoir, and the interface energy includes what that gained; had the two crystals been their only source, with pure elements left over or the alloy's proportions shifted, the same cells would give 2.56 J/m², or less if those elements reacted in turn"]}, "run_times": ["structure search with the learned potential PET-MAD, 8 runs (115 to 208 atoms): 658 to 1,105 s each on 16 vCPUs (AMD EPYC, Intel Xeon).", "r²SCAN relaxation in our DFT code, 2 runs (123 to 208 atoms): 104 to 220 s each on 16 vCPUs (AMD EPYC).", "r²SCAN single point in our DFT code (208 atoms): 1,208 s on 16 vCPUs (AMD EPYC).", "r²SCAN single point in our DFT code (123 atoms): 113 s on 16 vCPUs (AMD EPYC)."]}